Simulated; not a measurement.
{"formula": "Na2SrCeO4", "space_group": "P2/m", "property": "orbital make-up of the electronic states", "method": {"name": "r²SCAN, with Löwdin's projections of the states", "program": "our DFT code", "known_error": "In our tests on 61 crystals, our DFT code and VASP agreed within 0.05 eV on a centre and 1 point on a share nine times in ten, but another choice of orbitals often changes a share by 10 to 60% of itself, and typically moves a centre by 0.1 eV, or by 0.3 for an early metal's d and 0.7 for a metal's p."}, "notes": ["Our DFT code projects the states on free atoms' orbitals, made orthogonal by Löwdin's method, and our own script averages over energy, so counts and shares are approximate.", "A shell's centre is the mean energy of the middle 80% of its filled states, over all its element's atoms, and its marks are the means around their 10% and 90% points. Its count includes its share of the bonds, so a formally empty shell has one too.", "What a shell has below the lowest energy that is counted, as in the 2s bands of N, O and F, is left out, so its count can be short.", "Energies are from the valence-band top, and states are counted down to −12 eV. A shell may have gaps between its marks, so its centre is a mean and needn't be a level. Weight in a distant band can pull a mark far out, and the centre too.", "The shares of the highest filled and the lowest empty state are means over any states that are degenerate with them. Those within 0.3 eV can differ, since a flatter band nearby can outweigh that state.", "The rest of the states lies in shells that aren't named, such as most elements' outer s, or in no orbital, as between the atoms. Most metals' empty p shells aren't projected on, so their neighbours' counts and shares take in part of that weight.", "The empty d shell of Sr is projected on for the shares, and not for the counts.", "The d shells of Sr and Ce are wide enough to take in part of the neighbours' states, so their weight in the filled states can be too high.", "These states are calculated without spin–orbit coupling, which would split Ce 4f.", "The remaining notes are on the crystal's structure and ground state.", "The gap in r²SCAN is typically 20 to 30% too narrow, by our tests."], "values": {"filled_shells": {"Ce 5d": {"electrons_per_atom": 1.5, "centre_eV": -1.96, "lower_mark_eV": -2.5, "upper_mark_eV": -1.1}, "Ce 4f": {"electrons_per_atom": 0.9, "centre_eV": -0.77, "lower_mark_eV": -1.6, "upper_mark_eV": -0.2}, "O 2p": {"electrons_per_atom": 5.0, "centre_eV": -1.2, "lower_mark_eV": -2.2, "upper_mark_eV": -0.4}}, "shares_within_0.3_eV_of_the_valence_band_top_percent": {"O 2p": 80, "Ce 4f": 10, "Sr 4d": 3, "the rest": 7}, "shares_within_0.3_eV_of_the_conduction_band_bottom_percent": {"Ce 4f": 98, "O 2p": 1}, "shares_of_the_highest_filled_state_percent": {"O 2p": 83, "Ce 4f": 8, "the rest": 9}, "shares_of_the_lowest_empty_state_percent": {"Ce 4f": 98, "Sr 4d": 1}}, "structure": {"cell": {"a": 5.868, "b": 3.569, "c": 6.191, "beta": 110.7}, "sites": [["Na", "1a", 0, 0, 0], ["Na", "1f", 0, 0.5, 0.5], ["Sr", "1e", 0.5, 0.5, 0], ["Ce", "1g", 0.5, 0, 0.5], ["O", "2m", 0.2853, 0, 0.7246], ["O", "2n", 0.2779, 0.5, 0.2779]], "relaxed_in": "r²SCAN", "starting_structure": "a calculated one from the Alexandria database"}, "ground_state": {"method": "r²SCAN", "program": "our DFT code", "energy_above_hull_meV_per_atom": 30, "magnetic_order": "none"}, "run_times": {"this_property": ["Our DFT code, r²SCAN single point with density of states, 2 runs (8 atoms, 175 k-points, 1,600-point k-mesh for the density of states): 20 to 31 s each on 16 vCPUs (Intel Xeon).", "Of these, the runs added for the analysis of the shells (methods run: r²SCAN) used 8.3 vCPU-minutes.", "Of these, the runs added for the analysis of the band edges (methods run: r²SCAN) used 5.3 vCPU-minutes.", "A calculation may also rest on runs that weren't added for it."]}}